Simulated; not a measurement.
{"formula": "Al3TiN4", "space_group": "Pm-3m", "property": "phonon-limited electrical resistivity", "method": {"name": "An attempt at harmonic phonons and their coupling to each spin's electrons by linear response in PBEsol, without spin–orbit coupling", "program": "dft", "known_error": "It leaves out magnons and disorder of the spins, and in our tests it gave 0.24 to 0.79 times the measured resistivities of seven magnets that are ordered at 300 K, and Fe's current a polarisation of 21%, against 77% measured in a film (arXiv:2412.20531)."}, "notes": ["It's in PBEsol since the DFT code's linear response in r²SCAN doesn't take magnets."], "caution": "The crystal's structure or ground state is in some doubt; see the notes after the results.", "structure": {"cell": {"a": 4.109}, "sites": [["Al", "3c", 0, 0.5, 0.5], ["Ti", "1a", 0, 0, 0], ["N", "1b", 0.5, 0.5, 0.5], ["N", "3d", 0.5, 0, 0]], "relaxed_in": "r²SCAN", "starting_structure": "an ordered model of a disordered alloy, made by putting other elements into a structure from the Materials Project or the Crystallography Open Database and relaxing it with the learned potential PET-OMat"}, "values": {"resistivity_300K_microohm_cm": null}, "ground_state": {"method": "r²SCAN", "program": "dft", "energy_above_hull_meV_per_atom": 293, "magnetic_order": "ferromagnetic", "kind_of_order_is_decided_in_this_method": false}, "notes_on_the_results": {"notes": ["No value is given. PBEsol loses its moments, so the response would be of another state than the ground state's. Either state may be the real one.", "The remaining notes are on the crystal's structure and ground state.", "The magnetic order is undecided, since the lowest states are too close to rank with confidence. DFT often gives a metal weak moments that the real one lacks, so this one's may not be real."]}, "run_times": {"this_property": ["PBEsol single point, 3 runs (8 atoms): from 3 s (128 k-points, spin-polarised) to 6 s (1,372 k-points) on 4 vCPUs (AMD EPYC), summing to 14 s.", "PBEsol relaxation (8 atoms, 9×9×9 k-mesh, 4 steps): 6 s on 4 vCPUs (AMD EPYC).", "Together these used 80 vCPU-seconds."]}}